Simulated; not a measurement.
{"film": "amorphous In–Zn oxide (In:Zn = 1:2)", "defect": "none", "method": "Plane-wave PAW DFT in VASP 6.6.1, with the potentials In_d, Ga_d_GW, Zn, O and H, at 450 eV, in a periodic amorphous cell of about 72 metal atoms, made self-consistent at the one k-point (¼, ¼, ¼). Each run begins with a rough one in PBEsol, which in a charged cell gives a BRMIX warning, as it starts from neutral atoms. Every run is a single point at a structure that r²SCAN relaxed in our DFT code, in a cell that a learned potential had quenched. r²SCAN and LAK are meta-GGAs, and HSE06 is a screened hybrid. A shift is a core electron's binding energy, as XPS sees it, less its element's mean in the perfect cell. An initial-state shift has no hole, and is that of the depth of r²SCAN's 1s level, for the metals too. A shift with the hole comes from the cost in total energy of taking an electron from one atom's O 1s, In 3d, Ga 2p or Zn 2p shell and out of the cell, while the valence electrons relax, without spin, and the atoms and the other core electrons are held. That cost less the 1s level's depth is set against its mean over eight O, or two atoms of that metal, drawn at random from the perfect cell, and the difference is added to the initial-state shift. So a cell's drawn atoms of one element have the same mean shift in every method, and the methods' agreement on the metals is partly by construction. The crystals were relaxed in r²SCAN in VASP, and then run likewise. In, Ga and Zn count as bonded to O within 2.65, 2.35 and 2.5 Å, and to H within 2.45, 2.2 and 2.25, and H to O within 1.3.", "film's_making": "The film is modelled by 7 cubic, periodic and stoichiometric cells of 156 atoms, with no surface and no hydrogen of their own. A learned potential cooled each from a melt, at 10 K/ps from 1,900 to 700 K, at no pressure. 1 more of this film's cells was dropped for beginning to crystallise. r²SCAN relaxed the cells to zero pressure, though a cube keeps a shear stress of about 1 GPa, and aged them: it put a vacancy (neutral, and +2) or a proton at each O, or a hydride beside each metal atom, relaxed, undid that and relaxed again, and kept any form that was over 0.04 eV lower with no O–O or metal–metal bond. A wider search can still find lower ones. A sputtered or ALD film isn't made so, and its structure may differ.", "known_errors": "An initial-state shift can have the wrong sign beside a defect: in our first 450 or so defects, r²SCAN's hole added 0.4 to 1.0 eV at a hydroxyl, and took 0.3 to 1.0 eV from a metal with trapped electrons, 0.2 ± 0.1 from a hydride's metal and 0.1 ± 0.2 from an O beside a vacancy. Beside a charged defect that was alone, with no free carriers, the shifts would be roughly 0.2 eV higher for each positive charge and lower for each negative one, which can be 100% of them, and that isn't added. The few drawn atoms leave the zero of the shifts with a hole unsure by about 0.04 eV, or 8% of a shift of 0.5 eV. In five defects' cells, a cutoff of 600 eV or four k-points moved r²SCAN's shifts by at most 0.01 eV, or 2% of their mean size. Between gases, such shifts were within about 5% of those of PySCF with all electrons, though each metal had only two or three gases. No larger cell was tried, and no second code has repeated a film.", "lab_check": "Against hydroxyls' measured O 1s shifts in eight crystalline hydroxides and oxyhydroxides, r²SCAN's were 14% (0.16 eV) off on average, mostly too small, which passes our bar of 25%. LAK's and HSE06's were 12% off. In amorphous InGaZnO₄, ZnGa₂O₄ and ZnAl₂O₄, seven separations of O 1s from a metal's line, less the same in that metal's own oxide, were 92% (0.23 eV) off in r²SCAN, which misses that bar, though the sources themselves scatter by 0.1 to 0.3 eV. The shifts of metal–metal bonds in GaSe and InSe had the right sign and were 33% too small, but are too few for a test. No shift at a vacancy or a hydride was checked.", "series": "XPS shifts: perfect cells of amorphous In–Zn oxide (In:Zn = 1:2)", "cell": {"name": "cell 5", "atoms": "In24 Zn48 O84", "side_Å": 12.48, "film's_density_g/cm³": 6.17}, "atoms": [{"line": "In 3d of atom 14", "neighbours": "O at 2.15, 2.18, 2.21, 2.24, 2.28 and 2.28 Å; nearest metal Zn at 3.00 Å", "initial-state_shift_in_r²SCAN_eV": 0.02, "shift_with_the_hole_eV": {"r²SCAN": 0.02, "LAK": 0.02, "HSE06": 0.03}}, {"line": "In 3d of atom 17", "neighbours": "O at 2.09, 2.13, 2.20, 2.25, 2.27 and 2.32 Å; nearest metal Zn at 2.95 Å", "initial-state_shift_in_r²SCAN_eV": -0.19, "shift_with_the_hole_eV": {"r²SCAN": -0.19, "LAK": -0.19, "HSE06": -0.2}}, {"line": "Zn 2p of atom 31", "neighbours": "O at 1.94, 1.98, 2.03 and 2.05 Å; nearest metal Zn at 2.97 Å", "initial-state_shift_in_r²SCAN_eV": 0.15, "shift_with_the_hole_eV": {"r²SCAN": 0.18, "LAK": 0.2, "HSE06": 0.19}}, {"line": "Zn 2p of atom 54", "neighbours": "O at 1.92, 1.95, 1.96 and 2.07 Å; nearest metal Zn at 2.64 Å", "initial-state_shift_in_r²SCAN_eV": 0.05, "shift_with_the_hole_eV": {"r²SCAN": 0.01, "LAK": 0.0, "HSE06": 0.01}}, {"line": "O 1s of atom 79", "neighbours_(and_how_many_O_each_metal_has)": "Zn at 1.96 Å (5 O), Zn at 1.97 Å (4 O), In at 2.13 Å (6 O), In at 2.25 Å (6 O)", "initial-state_shift_in_r²SCAN_eV": -0.57, "shift_with_the_hole_eV": {"r²SCAN": -0.47, "LAK": -0.48, "HSE06": -0.48}}, {"line": "O 1s of atom 84", "neighbours_(and_how_many_O_each_metal_has)": "Zn at 2.02 Å (4 O), In at 2.14 Å (6 O), In at 2.18 Å (6 O)", "initial-state_shift_in_r²SCAN_eV": 0.21, "shift_with_the_hole_eV": {"r²SCAN": -0.01, "LAK": 0.01, "HSE06": 0.02}}, {"line": "O 1s of atom 92", "neighbours_(and_how_many_O_each_metal_has)": "Zn at 1.94 Å (4 O), Zn at 2.05 Å (5 O), In at 2.18 Å (5 O), In at 2.24 Å (6 O)", "initial-state_shift_in_r²SCAN_eV": -0.08, "shift_with_the_hole_eV": {"r²SCAN": -0.05, "LAK": -0.05, "HSE06": -0.05}}, {"line": "O 1s of atom 95", "neighbours_(and_how_many_O_each_metal_has)": "Zn at 1.98 Å (4 O), Zn at 2.05 Å (4 O), Zn at 2.09 Å (5 O), In at 2.33 Å (5 O)", "initial-state_shift_in_r²SCAN_eV": -0.26, "shift_with_the_hole_eV": {"r²SCAN": -0.38, "LAK": -0.37, "HSE06": -0.39}}, {"line": "O 1s of atom 124", "neighbours_(and_how_many_O_each_metal_has)": "Zn at 1.91 Å (4 O), In at 2.09 Å (6 O), In at 2.10 Å (6 O)", "initial-state_shift_in_r²SCAN_eV": -0.42, "shift_with_the_hole_eV": {"r²SCAN": -0.36, "LAK": -0.32, "HSE06": -0.37}}, {"line": "O 1s of atom 125", "neighbours_(and_how_many_O_each_metal_has)": "Zn at 1.94 Å (4 O), In at 2.10 Å (5 O), Zn at 2.15 Å (4 O), Zn at 2.18 Å (5 O), Zn at 2.26 Å (5 O)", "initial-state_shift_in_r²SCAN_eV": 0.11, "shift_with_the_hole_eV": {"r²SCAN": 0.08, "LAK": 0.05, "HSE06": 0.09}}, {"line": "O 1s of atom 131", "neighbours_(and_how_many_O_each_metal_has)": "Zn at 1.97 Å (4 O), Zn at 2.05 Å (4 O), Zn at 2.07 Å (5 O), In at 2.10 Å (6 O)", "initial-state_shift_in_r²SCAN_eV": -0.33, "shift_with_the_hole_eV": {"r²SCAN": -0.28, "LAK": -0.3, "HSE06": -0.3}}, {"line": "O 1s of atom 137", "neighbours_(and_how_many_O_each_metal_has)": "Zn at 1.94 Å (5 O), In at 2.10 Å (6 O), In at 2.14 Å (6 O), In at 2.28 Å (5 O)", "initial-state_shift_in_r²SCAN_eV": -0.33, "shift_with_the_hole_eV": {"r²SCAN": -0.22, "LAK": -0.22, "HSE06": -0.2}}], "initial-state_shifts_of_all_its_atoms_in_r²SCAN_eV": {"In": {"atoms": 24, "standard_deviation": 0.32, "least": -0.69, "most": 0.79, "mean_by_neighbours,_where_three_or_more_have_them": {"the 3 with 4 O": 0.45, "the 7 with 5 O": 0.15, "the 14 with 6 O": -0.17}}, "Zn": {"atoms": 48, "standard_deviation": 0.24, "least": -0.74, "most": 0.54, "mean_by_neighbours,_where_three_or_more_have_them": {"the 42 with 4 O": 0.01, "the 6 with 5 O": -0.04}}, "O": {"atoms": 84, "standard_deviation": 0.32, "least": -1.06, "most": 0.74, "mean_by_neighbours,_where_three_or_more_have_them": {"the 6 with In2Zn": -0.41, "the 22 with In2Zn2": 0.04, "the 10 with In3Zn": -0.01, "the 27 with InZn3": 0.05, "the 12 with Zn4": 0.14}}}, "mean_binding_energy_of_O_1s_less_a_metal_line's,_less_the_same_in_its_crystalline_oxide_eV": {"In 3d, against In₂O₃": {"r²SCAN": -0.01, "LAK": -0.05, "HSE06": -0.03}, "Zn 2p, against ZnO": {"r²SCAN": -0.55, "LAK": -0.55, "HSE06": -0.55}}, "mean_seconds_for_one_hole_on_16_vCPUs,_with_the_last_two_starting_from_r²SCAN's_orbitals": {"the start in PBEsol": 189, "r²SCAN": 370, "LAK": 419, "HSE06": 1874}, "run_times": ["r²SCAN ground state, with core levels and field gradients, in VASP (156 atoms): 573 s on 16 vCPUs (AMD EPYC).", "single points with a core hole in r²SCAN, then LAK, then HSE06, in VASP, 12 runs (156 atoms): 1,866 to 3,544 s each on 16 vCPUs (AMD EPYC, Intel Xeon).", "LAK ground state, with core levels and field gradients, in VASP (156 atoms): 672 s on 16 vCPUs (Intel Xeon).", "HSE06 ground state, with core levels and field gradients, in VASP (156 atoms): 1,912 s on 16 vCPUs (Intel Xeon)."]}